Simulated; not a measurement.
{"formula": "CaYRh4Sn2", "space_group": "P-6m2", "property": "plasma frequency and Fermi velocity", "method": {"name": "r²SCAN", "program": "The DFT code and BoltzTraP2 26.3.1", "known_error": "In our tests on 28 metals, its plasma frequencies missed the measured ones by 13% in the median and were mostly too high, most of all in the magnets Fe and FeSn, at 1.7 and 2.6 times the measured."}, "notes": ["BoltzTraP2 interpolated the bands from 288 irreducible k-points. The sums over the Fermi surface are at 300 K, without spin–orbit coupling. The plasma frequency is Drude's, unscreened. All electrons are taken to have one mean free path λ, which isn't calculated. Correlations that make electrons heavier are left out."], "structure": {"cell": {"a": 4.46, "c": 9.149}, "sites": [["Ca", "1a", 0, 0, 0], ["Y", "1d", "1/3", "2/3", 0.5], ["Rh", "2g", 0, 0, 0.3366], ["Rh", "2h", "1/3", "2/3", 0.1832], ["Sn", "2i", "2/3", "1/3", 0.2531]], "relaxed_in": "r²SCAN", "starting_structure": "a calculated one from the Open Quantum Materials Database"}, "values": {"plasma_frequency_eV": 3.92, "rms_fermi_velocity_1e5_m_per_s": 4.32, "resistivity_times_mean_free_path_1e-16_ohm_m2": 15.5, "lowest_plasma_frequency_eV": 2.08, "highest_plasma_frequency_eV": 4.57, "resistivity_times_mean_free_path_along_best_axis_1e-16_ohm_m2": 11.9, "resistivity_times_mean_free_path_along_worst_axis_1e-16_ohm_m2": 38.7}, "ground_state": {"method": "r²SCAN", "program": "dft", "energy_above_hull_meV_per_atom": 59, "magnetic_order": "none"}, "notes_on_the_results": {"notes": ["The plasma frequency is 4.57 eV in the ab plane and 2.08 along c, with a root mean square of 3.92. On their own k-mesh, these sums have 0.62 states per eV and atom at the Fermi level.", "The resistivity times λ is 11.9 × 10⁻¹⁶ Ω m² in the ab plane and 38.7 along c, with a harmonic mean of 15.5."]}, "run_times": {"this_property": ["r²SCAN single point with band energies, 2 runs (8 atoms, 405 k-points): 25 s (bands at 48 k-points) and 36 s (bands at 108 k-points) on 4 vCPUs (AMD EPYC).", "r²SCAN single point with band energies, 3 runs (8 atoms, 405 k-points): from 18 s (bands at 288 k-points) to 22 s (bands at 320 k-points) on 16 vCPUs (AMD EPYC), summing to 61 s.", "BoltzTraP2, band interpolation and Boltzmann transport, 3 runs (8 atoms, 6 bands): from 5 s (48 irreducible k-points) to 7 s (288 irreducible k-points) on 4 vCPUs (AMD EPYC), summing to 18 s.", "Together these used 22 vCPU-minutes."]}}